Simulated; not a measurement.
{"title": "HCl breaking the Si–O back bond of (*O)₂SiF₂, on amorphous SiO₂ with 4.1 OH per nm² (after 1 HF), at site 3", "sort": "cleavage of a back bond", "process": "chemical etching, by neutral molecules or atoms in a vacuum, with no ions, light or solvent", "equation": "(*O)₂SiF₂ + HCl(g) → (*O)SiClF₂ + *OH", "notation": "A star marks an atom that is bound to the rest of the solid, a dot a dangling bond, and (g) one molecule or atom in the gas.", "surface": "amorphous SiO₂ with 4.1 OH per nm². On the reacting Si atom, F took the place of OH. The surface had already been through (*O)₃SiF + HF(g) → (*O)₂SiF₂ + *OH. Each earlier step gave the lowest such product that a search found, whatever its barrier. The values are those of this slab's site 3 alone, and a glass's other sites can differ widely, even with the same formula.", "molecules": ["HCl, hydrogen chloride"], "series": [{"series": "A molecule breaks one of a surface atom's bonds (the proton's relay: none; the surface: amorphous SiO₂ with 4.1 OH per nm²; the site: 3; the bond: to *O (a back bond); the atom's end groups: F₂; the atom's bonds to the solid: 2; the earlier steps: 1 × HF)", "what_changes": "the etchant", "here": "HCl"}, {"series": "A molecule breaks one of a surface atom's bonds (the etchant: HCl; the proton's relay: none; the atom's end groups: F₂; the atom's bonds to the solid: 2; the earlier steps: 1 × HF; the kind of bond: one to the solid)", "what_changes": "the surface and its site, and where an atom has unlike bonds the one that breaks", "here": "amorphous SiO₂ with 4.1 OH per nm²; site 3; (*O)₂SiF₂; bond to *O (a back bond)"}, {"series": "A molecule breaks one of a surface atom's bonds (the etchant: HCl; the proton's relay: none; the surface: amorphous SiO₂ with 4.1 OH per nm²; the site: 3; the atom's end groups at first: F; the kind of bond: one to the solid; the earlier steps' gas: HF)", "what_changes": "the number of earlier steps on that atom", "here": "1, (*O)₂SiF₂, bond to *O (a back bond)"}], "method": {"slab": "The slab was cut from a glass that the learned potential PET-MAD-S 1.6 quenched from the melt, and that r²SCAN+rVV10 relaxed to zero stress. Its lower part is held, and the cut bonds there are capped with H or OH. That potential chose which silanols to condense, and annealed the top, and r²SCAN+rVV10 then chose among several forms. For this record DFT relaxed all but the 34 held atoms of the slab's 102 (Si₂₉H₁₂O₅₉F₂), in a periodic cell of 12.05 by 12.04 Å at 91° (1.45 nm²) that is 25 Å high.", "dft": "Plane-wave PAW DFT, with a cutoff of 570 eV (around which the plane waves fade out), the Γ point alone, Gaussian smearing of 0.01 eV and a dipole correction. Each gas is one molecule in a box, at the same cutoff. Structures were converged on r²SCAN+rVV10's own forces, to 0.03 eV/Å unless a doubt says otherwise, by our optimiser, in which a learned potential only chooses the next point. Each energy is then a single point with a search for lower electronic states, magnetic ones included. The values in HSE06-D3(BJ), rev-vdW-DF2, RPBE and ωB97M-V are such single points on r²SCAN+rVV10's structures, and not those methods' own minima or saddles. RPBE has no dispersion term, so can put a state that dispersion binds, as it does a large adsorbed molecule, far too high.", "search": "Paths were searched with the potential PET-MAD (PET-MAD-S 1.6, learned from r²SCAN without spin), with D3(BJ) added. From 2 choices of reacting atoms it relaxed 221 poses with the bonds half made, tried to climb from 28 of them to saddles, and drove the bonds from 16 other starts, and found 21 paths, repeats included. 5 of the lowest paths were then tried in DFT. The record gives one that runs downhill from the gas if there is one, and otherwise the lowest, preferring those without side reactions. Each saddle has a negative curvature in DFT, and was followed down on both sides. A lower path, or another reaction altogether, may exist. Any barrier between the gas and the path's start wasn't searched for in DFT. Beside those counts, a second search from 40 new starts, with another learned potential, offered DFT two further paths. The path that is given came from it. The lowest product was also sought by a second search, from new starts. Adsorbed forms were then sought again, by 115 relaxations on PET-MAD, this time also keeping those in which a proton passes to a base. DFT relaxed none of the new forms.", "clusters": "A value “on a cluster” is the slab's in ωB97M-V, plus the named method's less ωB97M-V's on H5ClF2O2Si2, which is cut from each structure around the reacting atoms, with H on its 4 cut bonds. A gas is its own cluster. Those runs are the DFT code's, all-electron and scalar-relativistic, with the functionals in x2c-TZVPPall with added diffuse functions, and with no counterpoise correction. CCSD(T) is on restricted Hartree–Fock orbitals, with a frozen core and frozen natural orbitals, in x2c-TZVPPall, and MP2 adds the step to x2c-QZVPPall with diffuse functions, without extrapolating. Whatever the cluster leaves out, such as most of a molecule's binding by dispersion, stays the hybrid's. As a test of the cut, the change from r²SCAN+rVV10 to ωB97M-V in the barrier differs by 0.01 eV between cluster and slab, or 1% of that value. The lowest product has a cluster of its own, around its reacting atoms and any other changed bonds, which is cut from the surface before the step too. No test of that cut is given.", "zero_point_terms": "They are harmonic, from the vibrations of 8 atoms at and around the reacting bonds, with all the others held.", "warnings": "The optimiser's points go through the program's interface for dynamics, which can warn of a trajectory's energy whenever the search jumps to an unrelated structure. A real change of electronic state at a given structure shows against its single point, and is then listed as a doubt."}, "known_errors": ["Where 17 saddles from the same search were set against experiments, mostly for small molecules on silicon and metals, r²SCAN+rVV10's energy from the gas was off by 0.38 eV on average (70% of their mean size), and too low in 16. Against seven measured activation energies of eliminations from silanes, halodisilanes and germanes in the gas, r²SCAN+rVV10 with zero-point terms was off by 0.18 eV on average (8%), and missed our mark on the changes between like reactions (0.28 eV off, or about 100% of their mean size). On those molecules ωB97M-V (7%) and CCSD(T) (5%) met our marks. The highest step of one atom's removal didn't predict the measured activation energies of eight whole etches of Si and SiO₂, and missed our mark. Three of those, all by halogens or their atoms, had a stage for which no path to a stable product was found, and the other five were off by 0.8 eV on average (about 80%).", "In a random 44 steps with a whole barrier, a harder search from another seed moved that by a mean 0.04 eV (3%), and lowered no highest saddle by over 0.05 eV, but in two it found only a barrier 0.3 or 0.5 eV (5 or 48%) higher. Of eight with a partial or stray path, it lowered one by 1.05 eV (75% of those barriers' mean). Of 11 with no barrier, it gave a saddle in one. ", "Energies are electronic ones, extrapolated to no smearing, with no zero-point, thermal or entropy terms and no spin–orbit coupling. They hold for this slab and coverage, and the slab's size wasn't varied for this case.", "A lower adsorbed form may still lie nearby. ", "A surface that earlier steps prepared may not be in its lowest form. "], "doubts": ["This is one patch of 1.5 nm² of one glass, whose sites differ from each other and from other patches'. It has strained small rings, and hollows about 5 Å deep."], "reacting_bonds": {"mechanism_searched": "The reacting Si atom gains Cl, and the O atom from which it parts gains H.", "site_and_mechanism": "directly", "bonds_to_form": ["Si79–Cl103", "O70–H104"], "bonds_to_break": ["Cl103–H104", "Si79–O70"]}, "outcome": "Two saddles were found on the path.", "values": [{"quantity": "barrier", "definition": "The energy of saddle 2 less that of the adsorbed complex. It's the path's largest rise from a minimum to a later saddle. The path itself starts 0.24 eV above the latter, and no barrier between those two was calculated.", "eV": {"r²SCAN+rVV10": 1.36, "CCSD(T) on a cluster": 1.56, "HSE06-D3(BJ)": 1.41, "rev-vdW-DF2": 1.34, "RPBE": 1.53, "ωB97M-V": 1.39}, "agreement": "The slab's 4 methods with dispersion span 0.07 eV, or 5% of r²SCAN+rVV10's value.", "zero_point_term_to_add_eV": {"r²SCAN+rVV10": 0.06}}, {"quantity": "saddle's energy from the gas", "definition": "The energy of saddle 2 less that of the reactants apart. It's negative where the saddle lies below the gas's level.", "eV": {"r²SCAN+rVV10": 0.84, "CCSD(T) on a cluster": 1.16, "HSE06-D3(BJ)": 0.91, "rev-vdW-DF2": 0.86, "RPBE": 1.43, "ωB97M-V": 0.97}, "agreement": "The slab's 4 methods with dispersion agree on the sign, and span 0.13 eV, or 15% of r²SCAN+rVV10's value. RPBE, without dispersion, has the same sign as r²SCAN+rVV10.", "zero_point_term_to_add_eV": {"r²SCAN+rVV10": 0.12}}, {"quantity": "reverse barrier", "definition": "The energy of saddle 2 less that of the path's end. It's the largest such rise on the way back from the path's end.", "eV": {"r²SCAN+rVV10": 0.87, "CCSD(T) on a cluster": 1.05, "HSE06-D3(BJ)": 0.96, "rev-vdW-DF2": 0.89, "RPBE": 1.38, "ωB97M-V": 0.95}, "agreement": "The slab's 4 methods with dispersion span 0.09 eV, or 10% of r²SCAN+rVV10's value.", "zero_point_term_to_add_eV": {"r²SCAN+rVV10": -0.02}}, {"quantity": "adsorption energy", "definition": "The energy of the adsorbed complex less that of the reactants apart. It's negative where the gas binds, before it reacts. Only places near the reacting sites were searched.", "eV": {"r²SCAN+rVV10": -0.52, "CCSD(T) on a cluster": -0.41, "HSE06-D3(BJ)": -0.5, "rev-vdW-DF2": -0.48, "RPBE": -0.1, "ωB97M-V": -0.42}, "agreement": "The slab's 4 methods with dispersion agree on the sign, and span 0.10 eV, or 19% of r²SCAN+rVV10's value. RPBE, without dispersion, has the same sign as r²SCAN+rVV10.", "zero_point_term_to_add_eV": {"r²SCAN+rVV10": 0.06}}, {"quantity": "reaction energy", "definition": "The energy of the path's end less that of the reactants apart. It's negative where the step releases energy. The product is the minimum in which this path ends, and may not be the lowest.", "eV": {"r²SCAN+rVV10": -0.03, "CCSD(T) on a cluster": 0.11, "HSE06-D3(BJ)": -0.06, "rev-vdW-DF2": -0.03, "RPBE": 0.05, "ωB97M-V": 0.02}, "agreement": "The slab's 4 methods with dispersion lie on both sides of zero, and span 0.08 eV.", "zero_point_term_to_add_eV": {"r²SCAN+rVV10": 0.14}}, {"quantity": "reaction energy to the lowest product found", "definition": "The same equation's energy, to the lowest product of a separate search over sites and conformers, which a learned potential proposed and DFT relaxed. No path to that product was calculated. This case's series take this value. Its route or site: directly. In it O70 is bonded to H104 and Si72; Si79 is bonded to F101, F100, O80 and Cl103; Cl103 is bonded to Si79; H104 is bonded to O70.", "eV": {"r²SCAN+rVV10": -0.09, "CCSD(T) on a cluster": 0.03, "HSE06-D3(BJ)": -0.15, "rev-vdW-DF2": -0.13, "RPBE": -0.13, "ωB97M-V": -0.05}, "agreement": "The slab's 4 methods with dispersion agree on the sign, and span 0.10 eV. RPBE, without dispersion, has the same sign as r²SCAN+rVV10."}], "rate_constants": {"about": "log₁₀ of rates in s⁻¹ over one saddle at one site, by harmonic transition-state theory. Each takes its method's energies, and r²SCAN+rVV10's quantum vibrations of the atoms that the zero-point terms cover, with those under 50 cm⁻¹ raised to that. The spread is that of the methods with dispersion. It isn't the whole error, since tunnelling, other paths, anharmonic motion and the other atoms' entropy are left out. None is given where a barrier is too low for the theory, or from a molecule that the method binds by under 3kT. They haven't been checked against measurements, and aren't rates of growth or etching.", "tables": [{"of": "From the gas over saddle 2. It's for a free site and an ideal gas at 1 Torr, and holds while adsorbed molecules mostly desorb again. None is given where they would mostly fill the site.", "rates": [{"celsius": 25, "log10_per_second": {"r²SCAN+rVV10": -14.1, "CCSD(T) on a cluster": -19.4, "HSE06-D3(BJ)": -15.2, "rev-vdW-DF2": -14.4, "RPBE": -24.0, "ωB97M-V": -16.3}, "spread_in_decades": 5.3}, {"celsius": 250, "log10_per_second": {"r²SCAN+rVV10": -7.3, "CCSD(T) on a cluster": -10.3, "HSE06-D3(BJ)": -8.0, "rev-vdW-DF2": -7.5, "RPBE": -13.0, "ωB97M-V": -8.6}, "spread_in_decades": 3.0}, {"celsius": 600, "log10_per_second": {"r²SCAN+rVV10": -3.7, "CCSD(T) on a cluster": -5.5, "HSE06-D3(BJ)": -4.1, "rev-vdW-DF2": -3.8, "RPBE": -7.1, "ωB97M-V": -4.4}, "spread_in_decades": 1.8}]}, {"of": "From the adsorbed complex over saddle 2. The molecule can desorb instead, so this doesn't rank gases by how readily they react.", "rates": [{"celsius": 25, "log10_per_second": {"r²SCAN+rVV10": -12.1, "CCSD(T) on a cluster": -15.5, "HSE06-D3(BJ)": -12.9, "rev-vdW-DF2": -11.8, "RPBE": null, "ωB97M-V": -12.5}, "spread_in_decades": 3.7}, {"celsius": 250, "log10_per_second": {"r²SCAN+rVV10": -1.8, "CCSD(T) on a cluster": -3.8, "HSE06-D3(BJ)": -2.3, "rev-vdW-DF2": -1.7, "RPBE": null, "ωB97M-V": -2.1}, "spread_in_decades": 2.1}, {"celsius": 600, "log10_per_second": {"r²SCAN+rVV10": 3.6, "CCSD(T) on a cluster": 2.4, "HSE06-D3(BJ)": 3.3, "rev-vdW-DF2": 3.7, "RPBE": null, "ωB97M-V": 3.4}, "spread_in_decades": 1.3}]}, {"of": "Backwards from the path's end over saddle 2.", "rates": [{"celsius": 25, "log10_per_second": {"r²SCAN+rVV10": -2.6, "CCSD(T) on a cluster": -5.6, "HSE06-D3(BJ)": -4.2, "rev-vdW-DF2": -2.9, "RPBE": -11.2, "ωB97M-V": -4.0}, "spread_in_decades": 3.0}, {"celsius": 250, "log10_per_second": {"r²SCAN+rVV10": 3.5, "CCSD(T) on a cluster": 1.8, "HSE06-D3(BJ)": 2.6, "rev-vdW-DF2": 3.3, "RPBE": -1.4, "ωB97M-V": 2.7}, "spread_in_decades": 1.7}, {"celsius": 600, "log10_per_second": {"r²SCAN+rVV10": 6.7, "CCSD(T) on a cluster": 5.6, "HSE06-D3(BJ)": 6.1, "rev-vdW-DF2": 6.6, "RPBE": 3.7, "ωB97M-V": 6.2}, "spread_in_decades": 1.1}]}]}, "notes": ["Where two minima follow each other on the path, the saddle between them wasn't located. They can differ in conformation or in bonding.", "Si79–O70 parted between intermediate 2 and the path's end, along a rough scan that rose by 0.03 eV at most and stayed below the highest saddle."], "states": {"about": "All of these are r²SCAN+rVV10's, unless a key names another method. An atom's number is its place in the cell, and a bonded neighbour is any atom within about 1.3 times the sum of the covalent radii, which at a saddle can be a mere contact. Energies count from the surface before the step, with any arriving gas far away. An imaginary wavenumber is from DFT's curvature along a direction that the optimiser's model gave, so its size is a lower limit. Stiff vibrations are the harmonic ones above 1300 cm⁻¹, of the atoms around the reacting bonds alone. A slab's gap and edges are those of the whole thin slab at its k-points, surface states and underside included, so they aren't the material's own. Where a molecule has no bound empty level, its LUMO is a state of its box. The dipole is the whole cell's, and is positive where its positive end is on top.", "in_order": [{"state": "the surface before the step", "is": "a minimum", "lengths_Å": {"Si79–O70": 1.61}, "bonded_neighbours_Å": {"O70": "Si79 1.61, Si72 1.64", "Si79": "F101 1.57, F100 1.57, O80 1.61, O70 1.61"}, "bader_charges_e": {"O70": -1.69, "Si79": 3.37}, "gap_eV": {"r²SCAN+rVV10": 6.26, "HSE06-D3(BJ)": 7.39}, "band_edges_from_the_vacuum_eV": {"r²SCAN+rVV10": {"highest_filled": -8.37, "lowest_empty": -2.11}, "HSE06-D3(BJ)": {"highest_filled": -9.3, "lowest_empty": -1.92}}, "dipole_e_Å": -0.67, "angles_deg": {"Si79–O70–Si72": 143}}, {"state": "the arriving gas", "is": "a molecule of HCl", "lengths_Å": {"Cl103–H104": 1.28}, "stiff_vibrations_per_cm": [2973], "bonded_neighbours_Å": {"Cl103": "H104 1.28", "H104": "Cl103 1.28"}, "bader_charges_e": {"Cl103": -0.29, "H104": 0.29}, "homo_lumo_gap_eV": {"r²SCAN+rVV10": 7.77, "HSE06-D3(BJ)": 8.29}}, {"state": "the adsorbed complex", "is": "a minimum off the path, the lowest that was found with the gas whole, which may lie at another site", "energy_eV": -0.52, "lengths_Å": {"Cl103–H104": 1.34, "H104–O96": 1.62, "Cl103–H93": 2.31}, "stiff_vibrations_per_cm": [2184], "bonded_neighbours_Å": {"H93": "O92 0.97", "O96": "H97 0.97, Si72 1.65", "Cl103": "H104 1.34", "H104": "Cl103 1.34"}, "bader_charges_e": {"H93": 0.62, "O96": -1.44, "Cl103": -0.45, "H104": 0.43, "sum over the atoms from the gas": -0.02}, "gap_eV": {"r²SCAN+rVV10": 6.37, "HSE06-D3(BJ)": 7.48}, "dipole_e_Å": -0.79}, {"state": "the path's start", "is": "a minimum", "energy_eV": -0.28, "lengths_Å": {"Si79–Cl103": 3.85, "O70–H104": 2.89, "Cl103–H104": 1.31, "Si79–O70": 1.62}}, {"state": "saddle 1", "is": "a saddle", "energy_eV": 0.74, "lengths_Å": {"Si79–Cl103": 3.63, "O70–H104": 1.02, "Cl103–H104": 2.37, "Si79–O70": 1.71}, "angles_deg": {"H104–Cl103–Si79": 39, "O70–Si79–Cl103": 55, "Cl103–H104–O70": 120, "Si79–O70–H104": 116}, "imaginary_wavenumber_per_cm": 329, "stiff_vibrations_per_cm": [1364, 2898], "bonded_neighbours_Å": {"O70": "H104 1.02, Si79 1.71, Si72 1.78", "Si79": "F101 1.55, F100 1.56, O80 1.59, O70 1.71", "Cl103": "none", "H104": "O70 1.02"}, "bader_charges_e": {"O70": -1.58, "Si79": 3.37, "Cl103": -0.76, "H104": 0.68, "sum over the atoms from the gas": -0.08}, "gap_eV": {"r²SCAN+rVV10": 4.52, "HSE06-D3(BJ)": 5.33}, "dipole_e_Å": -1.06}, {"state": "intermediate 1", "is": "a minimum", "energy_eV": 0.68, "lengths_Å": {"Si79–Cl103": 3.72, "O70–H104": 1.07, "Cl103–H104": 2.89, "Si79–O70": 1.7}}, {"state": "saddle 2", "is": "a saddle", "energy_eV": 0.84, "lengths_Å": {"Si79–Cl103": 2.72, "O70–H104": 1.04, "Cl103–H104": 2.62, "Si79–O70": 1.74}, "angles_deg": {"H104–Cl103–Si79": 53, "O70–Si79–Cl103": 76, "Cl103–H104–O70": 91, "Si79–O70–H104": 115}, "imaginary_wavenumber_per_cm": 97, "stiff_vibrations_per_cm": [1433, 2435], "bonded_neighbours_Å": {"O70": "H104 1.04, Si72 1.74, Si79 1.74", "Si79": "F101 1.56, F100 1.60, O80 1.60, O70 1.74, Cl103 2.72", "Cl103": "Si79 2.72", "H104": "O70 1.04"}, "bader_charges_e": {"O70": -1.59, "Si79": 3.33, "Cl103": -0.74, "H104": 0.68, "sum over the atoms from the gas": -0.06}, "gap_eV": {"r²SCAN+rVV10": 4.78, "HSE06-D3(BJ)": 5.62}, "dipole_e_Å": -1.21}, {"state": "intermediate 2", "is": "a minimum", "energy_eV": 0.8, "lengths_Å": {"Si79–Cl103": 2.32, "O70–H104": 1.02, "Cl103–H104": 2.68, "Si79–O70": 1.82}}, {"state": "the path's end", "is": "a minimum", "energy_eV": -0.03, "lengths_Å": {"Si79–Cl103": 2.04, "O70–H104": 0.98, "Cl103–H104": 3.59, "Si79–O70": 3.16}, "stiff_vibrations_per_cm": [3551], "bonded_neighbours_Å": {"O70": "H104 0.98, Si72 1.63", "Si79": "F100 1.57, F101 1.57, O80 1.59, Cl103 2.04", "Cl103": "Si79 2.04", "H104": "O70 0.98"}, "bader_charges_e": {"O70": -1.48, "Si79": 3.32, "Cl103": -0.78, "H104": 0.64, "sum over the atoms from the gas": -0.14}, "gap_eV": {"r²SCAN+rVV10": 6.24, "HSE06-D3(BJ)": 7.38}, "dipole_e_Å": -0.81}]}, "structures": {"about": "Positions in Å of the reacting groups and the atoms that hold them, with the vacuum along +z. The minima and saddles are r²SCAN+rVV10's. The slab is periodic in its plane, so two bonded atoms may be printed a cell apart.", "the path's start": "O70 9.75 7.33 14.92; Si72 8.30 6.55 14.80; Si79 10.50 8.11 16.13; O80 12.07 8.29 15.85; F100 9.82 9.52 16.30; F101 10.32 7.33 17.47; Cl103 11.44 4.43 15.46; H104 11.19 4.91 14.27", "saddle 1": "O70 9.97 7.04 14.78; Si72 8.34 6.35 14.74; Si79 10.62 7.91 16.11; O80 12.16 8.18 15.88; F100 9.77 9.23 16.09; F101 10.31 7.13 17.41; Cl103 11.31 4.42 15.38; H104 10.62 6.41 14.31", "saddle 2": "O70 9.92 7.13 14.60; Si72 8.38 6.31 14.68; Si79 10.69 7.70 16.06; O80 12.22 8.15 15.87; F100 9.89 9.08 16.06; F101 10.21 7.08 17.40; Cl103 11.60 5.16 15.76; H104 10.55 6.69 13.91", "the path's end": "O70 9.89 7.23 14.56; Si72 8.46 6.45 14.67; Si79 11.64 7.40 17.19; O80 12.37 8.30 16.09; F100 10.14 7.80 17.38; F101 12.36 7.61 18.56; Cl103 11.74 5.41 16.77; H104 10.41 6.92 13.80"}, "run_times": ["r²SCAN+rVV10 relaxation, with the learned potential PET-MAD choosing the steps, 14 runs (100 to 104 atoms): 37 to 147 s each on 16 vCPUs (AMD EPYC, AMD EPYC 9755, Intel Xeon, Intel Xeon 6975P-C).", "r²SCAN+rVV10 single point, with a search for lower electronic states, 20 runs (100 to 104 atoms): 35 to 206 s each on 16 vCPUs (AMD EPYC, Intel Xeon).", "search for the lowest product with the learned potential PET-MAD and D3(BJ), 2 runs (102 to 104 atoms): 661 to 757 s each on 16 vCPUs (AMD EPYC).", "r²SCAN+rVV10 relaxation of a molecule in the DFT code, with the learned potential PET-MAD choosing the steps, 2 runs (2 atoms): 11 to 14 s each on 8 vCPUs (AMD EPYC).", "r²SCAN+rVV10 single point of a molecule in the DFT code, with a search for lower electronic states, 2 runs (2 atoms): 14 to 17 s each on 8 vCPUs (AMD EPYC).", "relaxations with the learned potential PET-MAD and D3(BJ) (102 atoms): 401 s on 8 vCPUs (AMD EPYC).", "search for the step's paths with the learned potential PET-MAD and D3(BJ) (104 atoms): 5,629 s on 16 vCPUs (AMD EPYC).", "starts for a second search with the learned potential PET-MAD and D3(BJ) (104 atoms): 355 s on 8 vCPUs (Intel Xeon).", "searches for saddles and their ends with a learned potential, and not DFT (104 atoms): 61 s on one shared H100.", "single points on a second search's paths with the learned potential PET-MAD and D3(BJ) (104 atoms): 162 s on 4 vCPUs (AMD EPYC).", "r²SCAN+rVV10 search for saddles and their ends in the DFT code, with the learned potential PET-MAD choosing the steps (104 atoms): 1,863 s on 16 vCPUs (Intel Xeon).", "first guesses at the step's saddles with the learned potential PET-MAD and D3(BJ) (104 atoms): 509 s on 16 vCPUs (AMD EPYC).", "relaxations with a learned potential, and not DFT (104 atoms): 58 s on one shared H100.", "checks of the proposed structures with the learned potential PET-MAD and D3(BJ) (104 atoms): 38 s on 8 vCPUs (AMD EPYC).", "rev-vdW-DF2 single point, with a search for lower electronic states, 2 runs (102 to 104 atoms): 39 to 71 s each on 16 vCPUs (AMD EPYC, Intel Xeon).", "RPBE single point, with a search for lower electronic states, 2 runs (102 to 104 atoms): 22 to 54 s each on 16 vCPUs (AMD EPYC, Intel Xeon).", "HSE06-D3(BJ) single point, with a search for lower electronic states, 2 runs (102 to 104 atoms): 141 to 483 s each on 16 vCPUs (AMD EPYC, Intel Xeon).", "ωB97M-V single point, with a search for lower electronic states, 2 runs (102 to 104 atoms): 630 to 741 s each on 16 vCPUs (Intel Xeon).", "rev-vdW-DF2 single point of a molecule in the DFT code, with a search for lower electronic states (2 atoms): 11 s on 8 vCPUs (AMD EPYC).", "RPBE single point of a molecule in the DFT code, with a search for lower electronic states (2 atoms): 6 s on 8 vCPUs (AMD EPYC).", "HSE06-D3(BJ) single point of a molecule in the DFT code, with a search for lower electronic states (2 atoms): 11 s on 8 vCPUs (AMD EPYC).", "ωB97M-V single point of a molecule in the DFT code, with a search for lower electronic states (2 atoms): 27 s on 8 vCPUs (AMD EPYC).", "rev-vdW-DF2 single points on 4 structures in the DFT code, with a search for lower electronic states (104 atoms): 329 s on 16 vCPUs (Intel Xeon).", "RPBE single points on 4 structures in the DFT code, with a search for lower electronic states (104 atoms): 115 s on 16 vCPUs (Intel Xeon).", "HSE06-D3(BJ) single points on 4 structures in the DFT code, with a search for lower electronic states (104 atoms): 590 s on 16 vCPUs (AMD EPYC).", "ωB97M-V single points on 4 structures in the DFT code, with a search for lower electronic states (104 atoms): 3,414 s on 16 vCPUs (Intel Xeon).", "r²SCAN+rVV10 force constants by finite differences in the DFT code, 5 runs (102 to 104 atoms): 383 to 654 s each on 16 vCPUs (AMD EPYC, Intel Xeon).", "r²SCAN+rVV10 force constants by finite differences in the DFT code (2 atoms): 23 s on 8 vCPUs (AMD EPYC).", "search for adsorbed complexes with the learned potential PET-MAD and D3(BJ) (104 atoms): 1,205 s on 16 vCPUs (AMD EPYC).", "single points of a molecule or a capped cluster in HSE06-D3(BJ), ωB97M-V, r²SCAN+rVV10, in a triple-zeta basis, in the DFT code, 7 runs (2 to 12 atoms): 3 to 27 s each on 8 vCPUs (AMD EPYC, Intel Xeon).", "CCSD(T) of a molecule or a capped cluster in a triple-zeta basis, with MP2 in a quadruple-zeta one, in the DFT code, 6 runs (10 to 12 atoms): 23 to 50 s each on 16 vCPUs (AMD EPYC, Intel Xeon).", "CCSD(T) of a molecule or a capped cluster in a triple-zeta basis, with MP2 in a quadruple-zeta one, in the DFT code (2 atoms): 3 s on 8 vCPUs (AMD EPYC)."]}